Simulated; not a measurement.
{"formula": "NiRhGa2", "space_group": "P4/mmm", "property": "Bader charges", "method": {"name": "r²SCAN, with Bader's analysis of the density", "program": "our DFT code", "known_error": "In our tests on over 100 crystals, our DFT code's and VASP's mean charges of an element differed by 0.01 e in the median, and by about 0.3 e at most, in perchlorates, where our DFT code's match a calculation with all the electrons."}, "notes": ["A Bader charge is not an oxidation state: in a salt it's usually smaller, and in an alloy it also counts how the atoms share the space.", "Our own script averages the atoms' charges, and gives any maximum of the density on a bond between two like atoms of a non-metal or metalloid to those atoms.", "Electrons between the atoms, as in an electride, count as an atom's unless the density has a maximum there."], "structure": {"cell": {"a": 2.977, "c": 5.76}, "sites": [["Ni", "1a", 0, 0, 0], ["Rh", "1b", 0, 0, 0.5], ["Ga", "2h", 0.5, 0.5, 0.2361]], "relaxed_in": "r²SCAN", "starting_structure": "a calculated one from the Alexandria database"}, "values": {"mean_charges_e": {"Ni": -0.32, "Rh": -0.7, "Ga": 0.51}, "mean_basin_volumes_Å3": {"Ni": 12.1, "Rh": 16.2, "Ga": 11.3}}, "ground_state": {"method": "r²SCAN", "program": "our DFT code", "energy_above_hull_meV_per_atom": 47, "magnetic_order": "none"}, "run_times": {"this_property": ["Our DFT code, r²SCAN single point with Bader charges (4 atoms, 3,872 k-points): 25 s on 4 vCPUs (AMD EPYC)."]}}